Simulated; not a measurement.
{"formula": "IrPd4Zn5", "space_group": "P4/mmm", "property": "Bader charges", "method": {"name": "r²SCAN, with Bader's analysis of the density", "program": "our DFT code", "known_error": "In our tests on over 100 crystals, our DFT code's and VASP's mean charges of an element differed by 0.01 e in the median, and by about 0.3 e at most, in perchlorates, where our DFT code's match a calculation with all the electrons."}, "notes": ["Sites are numbered by element in the order of the structure's list, and are given only where an element's atoms differ by 0.05 e or more.", "A Bader charge is not an oxidation state: in a salt it's usually smaller, and in an alloy it also counts how the atoms share the space.", "Our own script averages the atoms' charges, and gives any maximum of the density on a bond between two like atoms of a non-metal or metalloid to those atoms.", "Electrons between the atoms, as in an electride, count as an atom's unless the density has a maximum there.", "The values leave out spin–orbit coupling."], "structure": {"cell": {"a": 3.056, "c": 14.793}, "sites": [["Ir", "1a", 0, 0, 0], ["Pd", "2g", 0, 0, 0.2007], ["Pd", "2g", 0, 0, 0.4001], ["Zn", "1d", 0.5, 0.5, 0.5], ["Zn", "2h", 0.5, 0.5, 0.097], ["Zn", "2h", 0.5, 0.5, 0.2992]], "relaxed_in": "r²SCAN", "starting_structure": "a calculated one from the Alexandria database"}, "values": {"mean_charges_e": {"Ir": -0.73, "Pd": -0.46, "Zn": 0.51}, "charges_of_unlike_sites_e": {"Zn1": 0.48, "Zn2": 0.55, "Zn3": 0.49}, "mean_basin_volumes_Å3": {"Ir": 18.1, "Pd": 16.5, "Zn": 10.8}}, "ground_state": {"method": "r²SCAN", "program": "our DFT code", "energy_above_hull_meV_per_atom": 11, "magnetic_order": "none"}, "run_times": {"this_property": ["Our DFT code, r²SCAN single point with Bader charges (10 atoms, 676 k-points): 37 s on 4 vCPUs (AMD EPYC)."]}}